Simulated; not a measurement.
{"formula": "RaFeO3", "space_group": "R3m", "property": "magnetic ordering temperature, exchange couplings and magnons", "method": {"name": "r²SCAN linear response, with a classical Monte Carlo", "program": "The DFT code and UppASD 6.0.2"}, "notes": ["The spins are turned slightly, with all the electrons free to relax, and the energy is mapped on E = −Σ J e·e over pairs of unit vectors, so a positive J favours parallel spins.", "The magnons are from linear spin-wave theory without anisotropy.", "The response leaves out the U with which the crystal was relaxed.", "The Curie–Weiss temperature is much rougher than an ordering temperature, and can have the wrong sign where couplings compete.", "A coupling's neighbours are the number of such pairs that an atom of its first site has, on average.", "An element's sites are numbered as they come in the structure.", "The values leave out spin–orbit coupling.", "The remaining notes are on the crystal's structure and ground state.", "Nearly all the compounds of Ra from which the hull is built are copies of like elements' compounds, so a missing competing phase is likelier than usual.", "In our tests on oxides, the gap in r²SCAN with a U missed measured ones by 0.5 eV on average, and was about as often too wide as too narrow.", "r²SCAN+U can choose the wrong magnetic order, or give one to a crystal that really has none."], "caution": "Some of these results are doubtful; see the notes after them.", "structure": {"cell": {"a": 5.825, "c": 28.296}, "sites": [["Ra", "3a", 0, 0, 0], ["Ra", "3a", 0, 0, 0.1613], ["Ra", "3a", 0, 0, 0.4157], ["Ra", "3a", 0, 0, 0.5744], ["Fe", "3a", 0, 0, 0.2923], ["Fe", "3a", 0, 0, 0.693], ["Fe", "3a", 0, 0, 0.7866], ["Fe", "3a", 0, 0, 0.8787], ["O", "9b", 0.1642, 0.8358, 0.3274], ["O", "9b", 0.1917, 0.8083, 0.4978], ["O", "9b", 0.1456, 0.8544, 0.749], ["O", "9b", 0.156, 0.844, 0.9118]], "relaxed_in": "r²SCAN+U (U = 2.5 eV on Fe)", "starting_structure": "a guess, made by putting other elements into another crystal's structure, with its cell estimated from like compounds, by learned potentials and a fit to DFT's volumes"}, "values": {"neel_temperature_K": 341, "mean_field_temperature_K": 822, "curie_weiss_temperature_K": -638, "model_keeps_the_order": true, "magnon_bandwidth_meV": 109, "fastest_magnon_speed_km_per_s": 8.4, "slowest_magnon_speed_km_per_s": 3.5, "mean_spins_with_what_they_induce_μB": {"Fe1": 4.59, "Fe2": 4.64, "Fe3": 2.93, "Fe4": 3.11}, "chief_couplings": [{"pair": "Fe3–Fe4", "distance_Å": 2.61, "neighbours": 1, "spins": "opposed", "J_meV": -9.2}, {"pair": "Fe2–Fe3", "distance_Å": 2.65, "neighbours": 1, "spins": "opposed", "J_meV": -30.1}, {"pair": "Fe1–Fe2", "distance_Å": 3.87, "neighbours": 3, "spins": "opposed", "J_meV": -68.5}, {"pair": "Fe1–Fe4", "distance_Å": 4.06, "neighbours": 3, "spins": "parallel", "J_meV": 8.9}, {"pair": "Fe2–Fe4", "distance_Å": 5.36, "neighbours": 3, "spins": "opposed", "J_meV": -6.5}, {"pair": "Fe1–Fe3", "distance_Å": 5.66, "neighbours": 3, "spins": "parallel", "J_meV": -2.4}]}, "ground_state": {"method": "r²SCAN+U", "program": "dft", "energy_above_hull_meV_per_atom": 0, "magnetic_order": "antiferromagnetic"}, "notes_on_the_results": {"notes": ["In this calculation it is an insulator. The moment on O4 (0.20 μB) counts as induced, and not as a spin. Induced moments are by Hirshfeld's partitioning.", "All of one atom's couplings add up to: Fe1 +223, Fe2 +257, Fe3 +26.6, Fe4 +52.6 meV. In such a sum each counts as positive where it favours this order. The model fades them out between 7 and 14 Å, and each sum is of the faded ones, though the chief couplings are given whole. In the model, parallel spins lie 134 meV per spin above this order, with the structure held.", "In the model this order is stable against every small turn, so no spiral, canting or other order lies lower.", "Near its ordering temperature its more weakly coupled spins have lost most of their order, which loosens the ties among the rest. So that temperature is from a second Monte Carlo, on a larger sample that is shaped for the stiffness left there. It is only an estimate, and may be the temperature at which the order spreads across one of that sample's layers.", "The response is on a k-mesh of 49 points, with a smearing of 0.05 eV.", "With the same couplings, quantum spins that all had one S would have mean-field and Curie–Weiss temperatures (S + 1)/S times as large as these classical ones. But the model's moments differ in size, and if the real spins do too, no such factor holds.", "For Cr, Mn, Fe and Ni, r²SCAN's couplings are usually too strong (judging by Alaei et al., arXiv:2504.15764). Classical spins order too low, which partly hides that in the temperature.", "The remaining notes are on the crystal's structure and ground state.", "The crystal's relaxation moved far from the starting structure."]}, "run_times": {"this_property": ["r²SCAN single point (40 atoms, 49 k-points, spin-polarised, light settings): 75 s on 16 vCPUs (Intel Xeon).", "r²SCAN single point with exchange couplings (40 atoms, 49 k-points, spin-polarised): 20 min on 16 vCPUs (Intel Xeon).", "UppASD, classical Heisenberg Monte Carlo temperature scan with the model's ground state and spin waves (8 spins and 648 couplings per cell, supercells of some thousands of spins): 5.7 min on 2 vCPUs (AMD EPYC).", "UppASD, classical Heisenberg Monte Carlo temperature scan on a larger sample (a supercell of some tens of thousands of spins): 20 min on 4 vCPUs (Intel Xeon).", "Together these used 7.1 vCPU-hours."]}}